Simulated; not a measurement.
{"formula": "YAlO3", "space_group": "P6_3/mmc", "property": "relaxed structure and ground state", "method": {"name": "r²SCAN", "program": "VASP 6.6.1", "in_general": "The crystal is relaxed with density functional theory in VASP, a plane-wave PAW code, using r²SCAN, a meta-GGA functional, with spin. DFT starts from a learned potential's guess (PET-MAD or PET-OMat) where that lies near the starting structure, and from the starting structure too where the guess goes far. A few collinear magnetic orders are tried wherever a moment survives, and the relaxation keeps the starting symmetry unless such an order lowers it. All this is at 0 K, for perfectly ordered crystals, without zero-point energy, spin–orbit coupling, a Hubbard U or long-range dispersion forces. VASP gives the energies, forces and stresses, and our own optimiser moves the atoms and the cell, with the stress corrected for the finite cutoff.", "caveats": ["This hexagonal YAlO₃ follows an early report. A later study finds that compound to hold carbonate."]}, "structure": {"cell": {"a": 3.453, "c": 11.382}, "sites": [["Y", "2a", 0, 0, 0], ["Al", "2c", "1/3", "2/3", 0.25], ["O", "2b", 0, 0, 0.25], ["O", "4f", "1/3", "2/3", 0.0917]], "relaxed_in": "r²SCAN", "starting_structure": "a calculated one from the Materials Project", "before_relaxation": {"space_group": "P6_3/mmc", "cell": {"a": 3.489, "c": 11.484}, "sites": [["Y", "2a", 0, 0, 0], ["Al", "2c", "1/3", "2/3", 0.25], ["O", "2b", 0, 0, 0.25], ["O", "4f", "1/3", "2/3", 0.0917]]}}, "values": {"volume_Å3_per_atom": 11.75, "density_g_per_cm3": 4.63, "formation_energy_eV_per_atom": -3.533, "cohesive_energy_eV_per_atom": 6.76, "band_gap_eV": 4.37, "least_direct_gap_eV": 4.71, "magnetic_order": "none"}, "notes_on_the_results": {"notes": ["Relaxed YAlO₃: space group P6_3/mmc, 10 atoms in the primitive cell, 11.75 Å³ per atom, 4.63 g/cm³", "Neighbours: Y has 8 O (6 at 2.25 and 2 at 2.85 Å). Al has 5 O (2 at 1.80 and 3 at 1.99 Å) [AlO₅ trigonal bipyramid]. O1 has 3 Al at 1.99 Å and 2 Y at 2.85 Å. O2 has 1 Al at 1.80 Å and 3 Y at 2.25 Å. The shortest Y–Y distance is 3.45 Å, Al–Al 3.45 Å and Y–Al 3.47 Å.", "Formation energy: −3.533 eV per atom, from hcp Y (space group P6_3/mmc, ferromagnetic in r²SCAN, unlike the real metal; the moments lower it by about 40 meV per atom), fcc Al (space group Fm-3m) and O₂ molecules.", "Magnetism: no moments survive from a start with parallel spins.", "Band gap (r²SCAN): 4.37 eV, indirect, from K to Γ. The least direct gap is 4.71 eV, at Γ."]}, "run_times": {"this_calculation": ["The learned potential PET-MAD, first guess at the structure, which DFT may not use (10 atoms): 9 s on 4 vCPUs (Intel Xeon).", "VASP, r²SCAN single point, 2 runs (10 atoms): 2.1 min (243 k-points) and 2.3 min (54 k-points, spin-polarised, light settings) on 4 vCPUs (AMD EPYC).", "The learned potential PET-OMat, finite-difference Hessian to precondition DFT's relaxation (10 atoms): 8 s on 4 vCPUs (Intel Xeon).", "VASP, r²SCAN relaxation (10 atoms, 54 k-points, 2 steps): 2.4 min on 4 vCPUs (AMD EPYC).", "VASP, r²SCAN single point with band energies (10 atoms, 98 k-points, bands at 64 k-points): 3.9 min on 4 vCPUs (AMD EPYC).", "Together these used 44 vCPU-minutes."]}}